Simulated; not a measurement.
{"formula": "C12H8B2I2", "space_group": "C2/m", "property": "orbital make-up of the electronic states", "method": {"name": "r²SCAN+rVV10, with Löwdin's projections of the states", "program": "our DFT code", "known_error": "In our tests on 61 crystals, our DFT code and VASP agreed within 0.05 eV on a centre and 1 point on a share nine times in ten, but another choice of orbitals often changes a share by 10 to 60% of itself, and typically moves a centre by 0.1 eV, or by 0.3 for an early metal's d and 0.7 for a metal's p."}, "notes": ["Our DFT code projects the states on free atoms' orbitals, made orthogonal by Löwdin's method, and our own script averages over energy, so counts and shares are approximate.", "A shell's centre is the mean energy of the middle 80% of its filled states, over all its element's atoms, and its marks are the means around their 10% and 90% points. Its count includes its share of the bonds, so a formally empty shell has one too.", "Energies are from the valence-band top, and states are counted down to −12 eV, or −17 for C 2p, B 2p and I 5p. A shell may have gaps between its marks, so its centre is a mean and needn't be a level. Weight in a distant band can pull a mark far out, and the centre too.", "The shares of the highest filled and the lowest empty state are means over any states that are degenerate with them. Those within 0.3 eV can differ, since a flatter band nearby can outweigh that state.", "The rest of the states lies in shells that aren't named, such as most elements' outer s, or in no orbital, as between the atoms.", "These states are calculated without spin–orbit coupling, which would split I 5p.", "The remaining notes are on the crystal's structure and ground state.", "With spin–orbit coupling a gap in r²SCAN+rVV10 is usually too narrow, so it needn't be nearer the real one than the gap without."], "caution": "The crystal's structure or ground state is in some doubt; see the notes after the results.", "structure": {"cell": {"a": 10.044, "b": 14.305, "c": 4.149, "beta": 93.05}, "sites": [["C", "8j", 0.0573, 0.2348, 0.4134], ["C", "8j", 0.0601, 0.4049, 0.4152], ["C", "8j", 0.1151, 0.3191, 0.331], ["H", "8j", 0.1017, 0.1692, 0.3435], ["H", "8j", 0.2048, 0.3182, 0.1965], ["B", "4i", 0.3761, 0, 0.6629], ["I", "4i", 0.185, 0, 0.8866]], "relaxed_in": "r²SCAN+rVV10", "starting_structure": "a measured one from the Crystallography Open Database"}, "values": {"filled_shells": {"C 2p": {"electrons_per_atom": 3.1, "centre_eV": null, "lower_mark_eV": null, "upper_mark_eV": -0.7}, "H 1s": {"electrons_per_atom": 0.7, "centre_eV": -5.25, "lower_mark_eV": -9.3, "upper_mark_eV": -2.3}, "B 2p": {"electrons_per_atom": 2.1, "centre_eV": null, "lower_mark_eV": null, "upper_mark_eV": -1.5}, "I 5p": {"electrons_per_atom": 5.1, "centre_eV": -1.12, "lower_mark_eV": -3.6, "upper_mark_eV": -0.2}}, "shares_within_0.3_eV_of_the_valence_band_top_percent": {"I 5p": 55, "C 2p": 43, "B 2p": 1, "the rest": 1}, "shares_within_0.3_eV_of_the_conduction_band_bottom_percent": {"C 2p": 48, "B 2p": 44, "I 5p": 7, "the rest": 1}, "shares_of_the_highest_filled_state_percent": {"C 2p": 63, "I 5p": 36, "the rest": 1}, "shares_of_the_lowest_empty_state_percent": {"C 2p": 47, "B 2p": 45, "I 5p": 6, "the rest": 1}}, "ground_state": {"method": "r²SCAN+rVV10", "program": "our DFT code", "energy_above_hull_meV_per_atom": 131, "magnetic_order": "none"}, "notes_on_the_results": {"notes": ["Part of C 2p lies far down, among the s bands, which pull its lower mark down to −10.9 eV, and can pull its centre too, which comes out at −4.53 eV, so neither is given as a value.", "Part of B 2p lies far down, among the s bands, which pull its lower mark down to −12.4 eV, and can pull its centre too, which comes out at −4.40 eV, so neither is given as a value.", "The remaining notes are on the crystal's structure and ground state.", "Its volume ends 6% smaller than in the measured structure from which it began. The calculation leaves out thermal and zero-point expansion.", "In our tests on crystals of molecules, so narrow a gap in r²SCAN+rVV10 was typically 25 to 40% narrower than HSE06's, which may itself be too narrow."]}, "run_times": {"this_property": ["Our DFT code, r²SCAN+rVV10 single point with density of states (24 atoms, 54 k-points, 686-point k-mesh for the density of states): 31 s on 16 vCPUs (AMD EPYC)."]}}